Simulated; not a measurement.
{"formula": "SmPt3B", "space_group": "P4mm", "property": "electric field gradients and quadrupole couplings", "method": {"name": "r²SCAN", "program": "our DFT code", "known_error": "These runs use's own PAW data, which differ from the ground state's."}, "notes": ["The gradients are for atoms at rest. Vzz is the tensor's principal value of largest size. A coupling is the size of eQVzz/h, for the isotope's tabulated quadrupole moment Q (Stone, IAEA, INDC(NDS)-0833, 2021). A site's number counts its element's sites in the structure's order.", "Spin–orbit coupling is left out, which can move the gradients at and beside Pt. In our tests it moved some heavy elements' by next to nothing, and Bi's in Bi₂Se₃ by over half.", "In our tests on five metals of lanthanides with 4f in the core, each relaxed in both codes, our DFT code's and VASP's gradients at atoms other than the lanthanide and Pt differed by up to a quarter, and small ones and their asymmetries by more.", "Any hyperfine field from the 4f moments of Sm is left out.", "The remaining notes are on the crystal's structure and ground state.", "Sm is calculated as trivalent, with its 4f electrons held in the core, so their moment and levels are left out. Its PAW file is pslibrary's, regenerated with an added f projector that was set by agreement with VASP.", "The ground state's values with spin–orbit coupling are our DFT code's without it, plus the changes that VASP finds in r²SCAN, since our DFT code can't add it with our PAW files that hold 4f electrons in the core."], "caution": "Some of these results are doubtful; see the notes after them.", "structure": {"cell": {"a": 3.993, "c": 5.062}, "sites": [["Sm", "1a", 0, 0, 0], ["Pt", "1b", 0.5, 0.5, 0.1178], ["Pt", "2c", 0.5, 0, 0.5184], ["B", "1b", 0.5, 0.5, 0.7077]], "relaxed_in": "r²SCAN", "starting_structure": "a calculated one from the Open Quantum Materials Database"}, "values": {"sites": {"Sm": {"Vzz_1e21_V_per_m2": null}, "Pt1": {"Vzz_1e21_V_per_m2": -34.7, "asymmetry": 0.0, "Vzz_axis": "along c (towards a neighbouring B)"}, "Pt2": {"Vzz_1e21_V_per_m2": 21.0, "asymmetry": 0.53, "Vzz_axis": "along c"}, "B": {"Vzz_1e21_V_per_m2": -0.73, "asymmetry": 0.0, "isotope": "11B", "quadrupole_coupling_size_MHz": 0.719, "highest_NQR_line_MHz": 0.36}}}, "ground_state": {"method": "r²SCAN", "program": "our DFT code", "energy_above_hull_meV_per_atom": 0, "magnetic_order_without_4f_moments": "none"}, "notes_on_the_results": {"notes": ["In 10²¹ V/m², Vzz comes out as +1.53 (asymmetry 0.00) at Sm. That isn't given as a value, since the 4f electrons are frozen as a round shell, which leaves out their own gradient.", "By Löwdin's projections in our DFT code, Pt1's d orbitals hold 8.96 electrons, and dxy + dx²−y² − (dxz + dyz)/2 − dz² is +0.17, with z along the axis of Vzz; Pt2's d orbitals hold 8.92 electrons, and dxy + dx²−y² − (dxz + dyz)/2 − dz² is −0.12, with z along the axis of Vzz. These counts move charge from anions to cations, so they compare only between sites with like neighbours, and to about 0.03 electron. A positive imbalance makes Vzz more positive, but uneven p orbitals, which aren't counted, often outweigh it.", "The gradient at Pt1 and Pt2 is what is left of large parts that cancel.", "At B, a coarser mesh of k-points may change the gradient by up to a quarter, or by 0.04 × 10²¹ V/m² where it is small.", "We haven't compared a gradient at Pt1 and Pt2 with measurement, so the known error doesn't cover it."]}, "run_times": {"this_property": ["Our DFT code, r²SCAN single point with electric field gradients (5 atoms, 4,840 k-points): 89 s on 4 vCPUs (Intel Xeon).", "Our DFT code, r²SCAN single point with electric field gradients on a coarser k-mesh as a check (5 atoms, 2,178 k-points): 37 s on 4 vCPUs (Intel Xeon).", "Our DFT code, r²SCAN single point (5 atoms, 1,134 k-points): 18 s on 4 vCPUs (AMD EPYC).", "Together these used 9.6 vCPU-minutes."]}}